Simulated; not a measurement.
{"formula": "NaLiHgSe2", "space_group": "C2/m", "property": "Bader charges", "method": {"name": "r²SCAN+rVV10, with Bader's analysis of the density", "program": "our DFT code", "known_error": "In our tests on over 100 crystals, our DFT code's and VASP's mean charges of an element differed by 0.01 e in the median, and by about 0.3 e at most, in perchlorates, where our DFT code's match a calculation with all the electrons."}, "notes": ["Sites are numbered by element in the order of the structure's list, and are given only where an element's atoms differ by 0.05 e or more.", "A Bader charge is not an oxidation state: in a salt it's usually smaller, and in an alloy it also counts how the atoms share the space.", "Our own script averages the atoms' charges, and gives any maximum of the density on a bond between two like atoms of a non-metal or metalloid to those atoms.", "The values leave out spin–orbit coupling.", "The remaining notes are on the crystal's structure and ground state.", "Without spin–orbit coupling, a narrow gap in r²SCAN+rVV10 of a compound of Sb, Te, Hg or Tl can be too wide as well as too narrow."], "structure": {"cell": {"a": 14.008, "b": 4.203, "c": 8.316, "beta": 97.72}, "sites": [["Na", "4i", 0.2107, 0, 0.1935], ["Li", "4i", 0.1584, 0, 0.5659], ["Hg", "4i", 0.4775, 0, 0.2377], ["Se", "4i", 0.1278, 0, 0.8611], ["Se", "4i", 0.3563, 0, 0.5977]], "relaxed_in": "r²SCAN+rVV10", "starting_structure": "a calculated one from the Alexandria database"}, "values": {"mean_charges_e": {"Na": 0.85, "Li": 0.88, "Hg": 0.36, "Se": -1.05}, "charges_of_unlike_sites_e": {"Se1": -0.92, "Se2": -1.17}, "mean_basin_volumes_Å3": {"Na": 10.2, "Li": 3.8, "Hg": 29.1, "Se": 39.1}}, "ground_state": {"method": "r²SCAN+rVV10", "program": "our DFT code", "energy_above_hull_meV_per_atom": 37, "magnetic_order": "none"}, "run_times": {"this_property": ["Our DFT code, r²SCAN+rVV10 single point with Bader charges (10 atoms, 200 k-points): 19 s on 16 vCPUs (Intel Xeon)."]}}